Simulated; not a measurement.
{"formula": "Fe2(OH)3Cl", "space_group": "C2/m", "property": "effective masses", "method": {"name": "r²SCAN+U without spin–orbit coupling or phonons, as the bare bands' conductivity masses, averaged over each edge's carriers at 300 K", "program": "The DFT code and BoltzTraP2 26.3.1"}, "notes": ["A carrier's mass is the harmonic mean over directions.", "The distance to the next band is the least at one k-point, among the states within 0.1 eV of the edge.", "A density-of-states mass is that of one band with both spins which would hold as many carriers.", "The moments are held in their order, which a real crystal may have lost at 300 K. Another order, even of nearly the same energy, can halve or double a heavy mass.", "Values are capped at 50 mₑ. A heavier mass is only rough, and the interpolation's noise can make it far too light.", "These masses can depend strongly on the U, and with the same U two codes differed by a quarter in one of our tests. Real carriers in such a crystal may hop as small polarons, which are left out.", "Coordinates of k are in the reciprocal axes of the conventional cell.", "The remaining notes are on the crystal's structure and ground state.", "In our tests on oxides, the gap in r²SCAN with a U missed measured ones by 0.5 eV on average, and was about as often too wide as too narrow.", "r²SCAN+U can choose the wrong magnetic order, or give one to a crystal that really has none.", "With a U, an order of the d orbitals can distort a crystal far more than it really does."], "caution": "Some of these results are doubtful; see the notes after them.", "values": {"electron_mass_mₑ": 0.46, "electron_masses_by_direction_mₑ": {"at 14° from [10−1]": 0.43, "along b": 0.46, "at 17° from [101]": 0.51}, "electron_density_of_states_mass_mₑ": 0.39, "effective_density_of_conduction_states_at_300_K_per_cm3": 6.1e+18, "conduction_bottom_at": "Γ", "distance_to_the_next_conduction_band_of_its_spin_eV": 0.33, "distance_to_the_conduction_bottom_of_the_other_spin_eV": 0.01, "hole_mass_mₑ": 18, "hole_masses_by_direction_mₑ": {"along c": 6.7, "normal to the bc plane": "over 50", "along b": "over 50"}, "hole_density_of_states_mass_mₑ": 12, "effective_density_of_valence_states_at_300_K_per_cm3": 1.1e+21, "valence_top_at": "zone-boundary point k = (0, 0, 0.5)", "distance_to_the_next_valence_band_of_its_spin_eV": 0.34, "distance_to_the_valence_top_of_the_other_spin_eV": 0.36}, "structure": {"cell": {"a": 10.452, "b": 7.084, "c": 6.349, "beta": 119.04}, "sites": [["Fe", "2a", 0, 0, 0], ["Fe", "2c", 0, 0, 0.5], ["Fe", "4e", 0.25, 0.25, 0], ["O", "4i", 0.2275, 0, 0.1694], ["O", "8j", 0.0328, 0.1988, 0.7652], ["H", "4i", 0.2683, 0, 0.3423], ["H", "8j", 0.0342, 0.3035, 0.2747], ["Cl", "4i", 0.2888, 0, 0.7265]], "relaxed_in": "r²SCAN+U (U = 2.5 eV on Fe)", "starting_structure": "a calculated one from the Materials Cloud three-dimensional crystals database, as copied in the data set Massive Atomic Diversity"}, "ground_state": {"method": "r²SCAN+U", "program": "dft", "energy_above_hull_meV_per_atom": 0, "magnetic_order": "ferrimagnetic"}, "notes_on_the_results": {"notes": ["Holes, whose edge lies at the zone-boundary point k = (0, 0, 0.5): 6.71 mₑ along c, 140 normal to the bc plane and 140 along b, with a harmonic mean of 18.3. Their density-of-states mass, that of one band with both spins which would hold as many carriers as all their valleys do, is 12.3 mₑ. At the edge's own wavevector, the next band of its spin lies 0.51 eV lower. Among the states within 0.1 eV of the edge, that vertical distance falls to about 0.34 eV. The other spin's edge lies about 0.36 eV lower.", "The remaining notes are on the crystal's structure and ground state.", "The crystal's relaxation began in space group R-3m with 18 atoms in the primitive cell, and didn't keep that symmetry.", "Its opposed Fe moments are equal, as in an antiferromagnet, and it counts as ferrimagnetic only because no symmetry relates their sites."], "on_the_method": {"known_error": "We have no test on magnets or on bands as narrow as its holes', whose masses depend strongly on the functional and the U, and whose real carriers often hop as small polarons."}}, "run_times": {"this_property": ["r²SCAN+U single point with band energies, 7 runs (18 atoms, 192 k-points, spin-polarised): from 14 s (bands at 1 k-point) to 41 s (bands at 320 k-points) on 16 vCPUs (AMD EPYC), summing to 3.0 min.", "BoltzTraP2, band interpolation and Boltzmann transport (18 atoms, 7 bands, 354 irreducible k-points): 27 s on 4 vCPUs (AMD EPYC).", "Together these used 51 vCPU-minutes."]}}